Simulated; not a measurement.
{"material": "amorphous SiO₂/largely crystalline HfO₂ with an oxide layer of 75% Sm and 25% Zr", "family": "dipole layers between amorphous silica and largely crystalline hafnia", "design": {"dopant": "Zr", "codopant": "Sm", "share": 75}, "added_cations_1e14_per_cm2": {"Sm": 5.44, "Zr": 1.81}, "method": "Learned potentials made this structure. NEP89 quenched the two films, and PET-MAD relaxed them, and then, with every mass set to 25 u, melted the middle of the stack at 5000 K, held it at 3200 K for 4.5 ps, cooled it to 1400 K in 9 ps and then to 100 K, and relaxed it. r²SCAN in our DFT code at 500 eV (PAW, Γ point, dipole correction) then relaxed it for up to 12 steps, towards 0.12 eV/Å. Atoms tagged 0 stayed where the potentials put them, and those tagged 2 moved as one body. The undoped stacks' and crystalline oxides' values were calculated beforehand in our DFT code, with the same PAW files. A threshold shift is the vacuum step of a blank, which is the same stack with a layer of HfO₂, less this stack's. The learned potential is poor for open 4f shells, so it melted Y in place of Sm, and only the DFT relaxation tells the two apart. There Sm is trivalent, with its 4f electrons held in the core, so their levels are left out of the gap.", "check_against_measurements": "This method missed its check: for six elements, differences between mean shifts were 0.32 V off, where 0.25 was allowed and predicting no change gives 0.44. That supports a large change's direction, and not its size. The other quantities are unchecked. No measured shift was compared for Sm. No measured shift was compared for Zr.", "limits": "There is no silicon channel, gate metal or fixed charge, and the layer was put at the interface by hand. The potentials have no explicit long-range electrostatics. PET-MAD's energies favour large dipoles more than r²SCAN's do, so it probably exaggerates differences between layers. The slab's free faces can set its gap. The melt's height is fixed by an assumed volume for each oxide, which the added thickness mostly repeats.", "note": "This is one small glass. Its step scatters from glass to glass by 0.6 to 1.2 V, depending on the layer, so only the mean of many is a prediction. A state's shares are as our DFT code divides it among the atoms, and another division would give other shares.", "caution": "Some of these results are doubtful; see the notes after them.", "zero_of_the_shifts": "The blank only adds HfO₂ to HfO₂, which should shift nothing, yet its vacuum step lies 0.26 ± 0.05 V from that of the stack with no layer, for an unknown cause. So the zero of these shifts is unsure by about that much, and those from the blank were mostly more negative than the measured ones.", "threshold_shift_of_all_cells_V": {"mean": -0.406, "standard_error": 0.067, "cells": 128, "mean_from_the_stack_with_no_layer": -0.142}, "r2SCAN": {"vacuum_step_hafnia_less_silica_eV": -1.953, "slab_gap_eV": 3.979, "highest_filled_state_shares": {"O": 0.95, "Si": 0.03, "Hf": 0.0, "Zr": 0.0, "Sm": 0.01}, "lowest_empty_state_shares": {"O": 0.4, "Si": 0.0, "Hf": 0.59, "Zr": 0.01, "Sm": 0.0}, "threshold_shift_V": 0.571, "largest_force_left_eV_per_angstrom": 0.425, "dopants": {"Sm": {"effective_coordination_number": 5.25, "oxygen_bond_angstrom": 2.332, "share_of_its_oxygens_on_Si": 0.5, "share_of_its_oxygens_on_Hf": 0.57}, "Zr": {"effective_coordination_number": 5.26, "oxygen_bond_angstrom": 2.102, "share_of_its_oxygens_on_Si": 0.4, "share_of_its_oxygens_on_Hf": 0.5}}, "Si_O_Si_bridges": 40, "oxygens_on_one_Si": 16, "O_O_bonds": 0}, "structure_from_the_learned_potentials": {"cell_angstrom": [10.5, 10.5, 29.0], "elements": "O O O O O O O O Si O Si O O O Si O Si O O Si O Si O O Si Si Si O O O Si O O O Si O Si O O O Si O O O O O O O O Si Si Si Si O Si O O O O Si O O Si O Si O Si O O O Si Si Hf O O Hf Hf O O O O Hf O O O O O Hf O Hf O O O O Hf O O Hf O Hf O Hf O O O O O O Hf O O O O Hf Hf Hf O Hf O O Hf O O O Hf O Hf O O O Hf Hf O O Hf O Hf O O O Hf O Hf O Zr O Zr O O Sm Sm O O O Sm O Sm Sm O O O O O O Sm", "tags": "001010101101101100101000000111100101010101101000101000101111001110101011212122221212212111121121211212122211222212112122112122122122112111121211111111111111111111111", "positions_angstrom": [[5.346, 7.885, 5.408], [6.791, 5.822, 5.809], [7.303, 1.182, 10.301], [0.037, 2.566, 6.624], [8.887, 4.86, 12.139], [3.437, 4.273, 8.043], [6.223, 8.16, 9.997], [1.665, 0.792, 5.656], [4.535, 0.784, 15.566], [8.9, 9.601, 9.958], [1.586, 2.216, 6.418], [7.374, 5.136, 9.946], [9.958, 1.279, 9.293], [2.336, 8.826, 7.155], [8.433, 0.496, 9.313], [1.49, 3.211, 9.607], [7.77, 0.373, 6.257], [4.191, 5.452, 5.785], [7.831, 7.223, 11.722], [1.474, 7.513, 7.631], [4.723, 0.426, 11.229], [8.383, 5.905, 6.078], [7.542, 0.557, 7.852], [5.347, 9.317, 7.605], [9.937, 8.491, 5.868], [5.214, 8.133, 8.719], [2.143, 9.734, 5.793], [2.794, 4.816, 13.691], [6.614, 9.558, 18.183], [2.908, 6.59, 11.541], [0.636, 1.95, 10.219], [5.153, 6.782, 7.804], [8.458, 3.424, 7.944], [3.426, 2.379, 12.537], [2.932, 2.97, 8.858], [1.907, 1.028, 10.819], [5.375, 6.476, 6.207], [0.224, 1.918, 14.416], [8.534, 5.994, 7.703], [1.439, 8.687, 11.147], [9.028, 3.075, 6.446], [5.976, 0.126, 15.302], [9.858, 4.761, 9.721], [8.937, 9.77, 5.958], [0.998, 4.88, 11.757], [9.098, 7.178, 5.332], [3.725, 9.862, 5.352], [1.899, 6.135, 6.851], [8.75, 0.29, 15.612], [8.52, 4.809, 8.814], [6.505, 8.257, 11.619], [2.922, 4.879, 6.612], [5.168, 9.394, 5.976], [10.449, 7.977, 7.323], [10.185, 0.438, 14.814], [0.84, 8.941, 5.089], [3.804, 8.256, 9.6], [10.265, 2.665, 11.406], [0.675, 7.535, 16.396], [1.989, 5.785, 12.614], [6.382, 10.398, 5.543], [2.355, 1.893, 7.805], [2.477, 7.725, 10.398], [3.989, 2.45, 9.929], [6.344, 0.747, 11.554], [8.192, 1.866, 5.749], [3.478, 1.488, 11.173], [2.261, 3.598, 5.82], [1.602, 7.086, 9.171], [8.988, 4.465, 5.594], [10.121, 4.278, 11.253], [7.539, 5.557, 11.535], [3.961, 2.456, 23.486], [9.234, 0.474, 19.522], [2.672, 4.209, 23.856], [8.111, 9.367, 19.692], [1.295, 4.207, 22.386], [0.173, 9.458, 22.089], [7.953, 5.951, 21.895], [7.948, 9.452, 21.894], [9.756, 2.944, 18.603], [3.958, 9.456, 23.486], [4.561, 2.45, 15.391], [5.426, 5.956, 22.088], [5.112, 7.706, 23.907], [7.398, 4.217, 20.144], [2.699, 9.456, 21.903], [0.702, 4.258, 18.058], [1.634, 9.349, 18.248], [1.737, 6.023, 15.459], [7.063, 2.068, 18.055], [7.917, 7.704, 23.847], [9.785, 5.811, 18.545], [7.267, 6.25, 17.94], [1.295, 7.708, 22.387], [3.212, 0.377, 14.718], [2.667, 0.706, 23.857], [2.82, 9.547, 19.888], [1.606, 7.716, 20.282], [3.963, 5.956, 23.484], [1.544, 0.711, 20.227], [6.546, 4.207, 22.381], [4.036, 4.251, 20.253], [10.358, 7.708, 23.911], [5.114, 4.206, 23.908], [2.669, 7.709, 23.859], [3.348, 7.3, 15.224], [1.513, 4.276, 20.116], [9.206, 9.456, 23.478], [2.703, 5.96, 21.902], [0.176, 2.458, 22.09], [5.422, 9.458, 22.091], [4.52, 5.733, 18.09], [9.208, 2.457, 23.479], [8.138, 2.348, 19.657], [4.5, 4.125, 16.836], [5.109, 0.707, 23.91], [5.638, 7.428, 18.286], [7.916, 0.708, 23.843], [10.356, 0.707, 23.907], [5.549, 0.897, 18.522], [4.064, 0.671, 19.881], [7.919, 4.209, 23.856], [6.772, 7.619, 20.14], [6.539, 0.708, 22.378], [7.95, 2.465, 21.895], [0.388, 7.649, 18.601], [0.178, 5.959, 22.094], [10.36, 4.205, 23.909], [4.509, 2.686, 18.241], [1.293, 0.707, 22.386], [9.208, 5.955, 23.481], [1.824, 2.535, 18.138], [0.082, 4.925, 16.175], [6.542, 7.708, 22.377], [4.06, 7.919, 19.496], [3.082, 5.905, 19.808], [5.459, 8.111, 16.441], [9.402, 7.825, 20.072], [2.701, 2.454, 21.904], [8.167, 6.048, 19.771], [5.423, 2.458, 22.09], [3.029, 2.593, 19.802], [2.633, 4.281, 16.278], [7.409, 9.456, 16.14], [5.489, 7.804, 12.814], [5.371, 7.062, 14.691], [1.06, 6.641, 13.658], [6.954, 9.771, 12.018], [5.248, 3.547, 13.333], [2.205, 2.54, 14.389], [8.997, 8.557, 17.665], [6.26, 5.158, 12.39], [10.187, 9.908, 13.572], [9.917, 8.889, 11.71], [6.355, 1.907, 12.653], [2.385, 9.241, 16.079], [0.397, 0.89, 18.208], [7.56, 7.685, 15.133], [5.461, 5.091, 15.25], [1.81, 6.084, 18.216], [6.771, 0.685, 20.255], [4.132, 0.209, 17.077], [0.72, 0.088, 16.084], [8.982, 6.54, 16.416]]}, "structure_after_r2SCAN": {"cell_angstrom": [10.5, 10.5, 29.0], "elements": "O O O O O O O O Si O Si O O O Si O Si O O Si O Si O O Si Si Si O O O Si O O O Si O Si O O O Si O O O O O O O O Si Si Si Si O Si O O O O Si O O Si O Si O Si O O O Si Si Hf O O Hf Hf O O O O Hf O O O O O Hf O Hf O O O O Hf O O Hf O Hf O Hf O O O O O O Hf O O O O Hf Hf Hf O Hf O O Hf O O O Hf O Hf O O O Hf Hf O O Hf O Hf O O O Hf O Hf O Zr O Zr O O Sm Sm O O O Sm O Sm Sm O O O O O O Sm", "tags": "001010101101101100101000000111100101010101101000101000101111001110101011212122221212212111121121211212122211222212112122112122122122112111121211111111111111111111111", "positions_angstrom": [[5.346, 7.885, 5.408], [6.791, 5.822, 5.809], [7.403, 1.236, 10.225], [0.037, 2.566, 6.624], [8.959, 4.85, 12.119], [3.437, 4.273, 8.043], [6.345, 8.138, 9.859], [1.665, 0.792, 5.656], [5.116, 0.602, 15.084], [8.949, 9.578, 9.795], [1.586, 2.216, 6.418], [7.376, 5.081, 9.965], [10.009, 1.272, 9.2], [2.336, 8.826, 7.155], [8.492, 0.509, 9.237], [1.499, 3.221, 9.604], [7.77, 0.373, 6.257], [4.191, 5.452, 5.785], [7.986, 7.246, 11.548], [1.474, 7.513, 7.631], [4.816, 0.391, 11.082], [8.383, 5.905, 6.078], [7.542, 0.557, 7.852], [5.347, 9.317, 7.605], [9.937, 8.491, 5.868], [5.214, 8.133, 8.719], [2.143, 9.734, 5.793], [3.019, 4.698, 13.475], [7.046, 9.391, 17.72], [3.035, 6.463, 11.37], [0.666, 1.92, 10.154], [5.153, 6.782, 7.804], [8.458, 3.424, 7.944], [3.426, 2.236, 12.462], [2.932, 2.97, 8.858], [1.933, 0.963, 10.694], [5.375, 6.476, 6.207], [0.212, 2.034, 14.046], [8.534, 5.994, 7.703], [1.654, 8.675, 11.262], [9.028, 3.075, 6.446], [6.612, 0.022, 14.945], [9.871, 4.804, 9.702], [8.937, 9.77, 5.958], [1.039, 4.865, 11.699], [9.098, 7.178, 5.332], [3.725, 9.862, 5.352], [1.899, 6.135, 6.851], [9.335, 0.326, 15.777], [8.52, 4.809, 8.814], [6.644, 8.281, 11.444], [2.922, 4.879, 6.612], [5.168, 9.394, 5.976], [10.449, 7.977, 7.323], [10.372, 0.529, 14.5], [0.84, 8.941, 5.089], [3.864, 8.282, 9.612], [10.262, 2.636, 11.317], [0.956, 7.277, 16.009], [2.15, 5.69, 12.483], [6.382, 10.398, 5.543], [2.355, 1.893, 7.805], [2.57, 7.706, 10.392], [4.004, 2.439, 9.907], [6.426, 0.73, 11.423], [8.192, 1.866, 5.749], [3.51, 1.39, 11.091], [2.261, 3.598, 5.82], [1.6, 7.159, 9.191], [8.988, 4.465, 5.594], [10.176, 4.244, 11.201], [7.655, 5.603, 11.494], [4.316, 2.28, 22.972], [9.536, 0.342, 19.146], [3.027, 4.034, 23.342], [8.504, 9.186, 19.224], [1.65, 4.032, 21.872], [0.528, 9.283, 21.576], [8.308, 5.776, 21.382], [8.303, 9.277, 21.381], [10.009, 2.775, 18.142], [4.313, 9.28, 22.973], [5.063, 2.251, 15.11], [5.781, 5.781, 21.574], [5.467, 7.53, 23.393], [7.695, 4.069, 19.654], [3.054, 9.281, 21.39], [0.998, 4.008, 17.719], [1.954, 9.178, 17.681], [2.29, 5.79, 15.303], [7.294, 2.016, 17.592], [8.272, 7.529, 23.334], [10.14, 5.618, 18.027], [7.683, 6.14, 17.423], [1.65, 7.533, 21.874], [3.885, 0.119, 14.167], [3.022, 0.531, 23.344], [3.116, 9.358, 19.358], [1.965, 7.526, 19.759], [4.318, 5.78, 22.97], [1.881, 0.549, 19.714], [6.902, 4.032, 21.867], [4.281, 4.028, 19.711], [10.713, 7.533, 23.397], [5.469, 4.031, 23.395], [3.024, 7.534, 23.346], [3.86, 7.04, 14.948], [1.797, 4.069, 19.642], [9.561, 9.28, 22.965], [3.058, 5.784, 21.389], [0.531, 2.283, 21.576], [5.777, 9.283, 21.577], [4.992, 5.576, 17.743], [9.563, 2.282, 22.966], [8.416, 2.186, 19.184], [5.116, 3.897, 16.566], [5.464, 0.532, 23.397], [6.038, 7.307, 17.805], [8.271, 0.533, 23.33], [10.711, 0.532, 23.394], [5.894, 0.68, 18.052], [4.398, 0.42, 19.385], [8.274, 4.034, 23.343], [7.128, 7.45, 19.647], [6.894, 0.532, 21.865], [8.305, 2.29, 21.382], [0.725, 7.471, 18.087], [0.534, 5.784, 21.581], [10.716, 4.03, 23.396], [4.779, 2.394, 17.854], [1.648, 0.532, 21.872], [9.563, 5.78, 22.968], [2.095, 2.293, 17.549], [0.659, 4.518, 15.741], [6.897, 7.532, 21.864], [4.413, 7.796, 18.951], [3.474, 5.744, 19.283], [5.984, 8.005, 15.967], [9.753, 7.602, 19.604], [3.056, 2.278, 21.39], [8.521, 5.881, 19.254], [5.778, 2.283, 21.577], [3.302, 2.314, 19.278], [3.298, 4.08, 15.968], [7.936, 9.26, 15.742], [5.61, 7.835, 12.588], [5.857, 6.834, 14.293], [1.377, 6.58, 13.597], [7.086, 9.777, 11.845], [5.284, 3.526, 13.121], [2.354, 2.277, 14.47], [9.453, 8.514, 17.276], [6.411, 5.375, 12.466], [9.959, 9.95, 13.381], [9.99, 8.776, 11.528], [6.466, 1.846, 12.554], [2.9, 9.083, 15.477], [0.561, 0.622, 17.568], [8.033, 7.528, 14.638], [5.98, 4.899, 15.006], [2.215, 5.865, 17.672], [7.087, 0.526, 19.763], [4.601, -0.032, 16.557], [1.333, 0.198, 15.305], [9.448, 6.151, 15.771]]}, "notes_on_the_results": {"known_limit": "Where our DFT code holds a lanthanide's 4f shell in the core, it uses pslibrary's PAW files with an added f projector. That projector was set by agreement with VASP, so a repeat in VASP isn't wholly independent. "}, "run_times": ["melt and quench of 2 cells with the learned potential PET-MAD, 64 runs (165 atoms): 2,221 to 6,675 s each on 4 vCPUs (AMD EPYC, Intel Xeon).", "r²SCAN relaxation in our DFT code, 128 runs (165 atoms): 161 to 1,222 s each on 16 vCPUs (AMD EPYC, Intel Xeon).", "HSE06 single point in our DFT code, 4 runs (165 atoms): 526 to 1,057 s each on 16 vCPUs (AMD EPYC, Intel Xeon)."]}